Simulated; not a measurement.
{"formula": "SrCaAgAu", "space_group": "Amm2", "property": "Bader charges", "method": {"name": "r²SCAN, with Bader's analysis of the density", "program": "our DFT code", "known_error": "In our tests on over 100 crystals, our DFT code's and VASP's mean charges of an element differed by 0.01 e in the median, and by about 0.3 e at most, in perchlorates, where our DFT code's match a calculation with all the electrons."}, "notes": ["A Bader charge is not an oxidation state: in a salt it's usually smaller, and in an alloy it also counts how the atoms share the space.", "Our own script averages the atoms' charges, and gives any maximum of the density on a bond between two like atoms of a non-metal or metalloid to those atoms.", "Electrons between the atoms, as in an electride, count as an atom's unless the density has a maximum there.", "The values leave out spin–orbit coupling."], "values": {"mean_charges_e": {"Sr": 1.32, "Ca": 1.37, "Ag": -1.15, "Au": -1.54}, "mean_basin_volumes_Å3": {"Sr": 21.2, "Ca": 16.4, "Ag": 35.8, "Au": 39.4}}, "structure": {"cell": {"a": 4.657, "b": 4.228, "c": 11.457}, "sites": [["Sr", "2a", 0, 0, 0], ["Ca", "2b", 0.5, 0, 0.2801], ["Ag", "2b", 0.5, 0, 0.5732], ["Au", "2a", 0, 0, 0.72]], "relaxed_in": "r²SCAN", "starting_structure": "a calculated one from the Alexandria database"}, "ground_state": {"method": "r²SCAN", "program": "our DFT code", "energy_above_hull_meV_per_atom": 23, "magnetic_order": "none"}, "run_times": {"this_property": ["Our DFT code, r²SCAN single point with Bader charges (4 atoms, 1,920 k-points): 53 s on 4 vCPUs (AMD EPYC)."]}}